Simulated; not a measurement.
{"material": "amorphous Hf₉₂Ge₈ oxide", "family": "optical oxide films and glasses", "design": {"base": "Hf", "second": "Ge", "second_percent": 8, "third": null, "third_percent": 0, "fourth": null, "fourth_percent": 0}, "nominal_atomic_percent": {"Ge": 2.67, "Hf": 30.67, "O": 66.67}, "method": "The learned potential PET-MAD-S 1.6 cooled 6 melts of about 100 atoms (starting temperature 4100 to 4400 K) at 91 to 97 K/ps, with its pressure corrected to DFT's, to 45% of their starting temperature, and then to 300 K in a few ps. r²SCAN+rVV10 then relaxed each glass's atoms and volume at 0 K. Springs kept the hot anions from pairing. So fast a quench leaves more disorder than a real glass has, and the composition may really crystallise or unmix. VASP then calculated the cells in r²SCAN+rVV10 at one k-point, without spin. A cell counts as relaxed if no force is over 0.15 eV/Å. A learned potential proposes how the ions follow a strain or a field, and directions in which it slides are pinned. That can leave one cell's modulus a fifth too high. The moduli are Voigt's averages, an upper bound. Neighbours are counted within 1.32 times the cation's usual distance to its three nearest anions, and their means are over the cations. The mean bond length averages each kind of bond's median. The formation energy is from the elements' crystals and molecules, whose runs had their own cutoff and k-meshes, with no correction. The electrons' responses are plain r²SCAN's. The spectrum is of independent electrons on a finer mesh, with the empty bands raised by HSE06's shift. Tauc's line is fitted where α is 30,000 to 200,000 per cm, and no gap is given where it ends well below the cells' lowest transitions. The index is at 633 nm, from ε∞ in a finite field, with that spectrum's dispersion.", "check_against_measurements": {"summary": "Against measurements on dense films and bulk glasses of oxides and oxynitrides, this method's mean error, and its root-mean-square error in a change, were: density 1% low and 5% (45 cases); Young's modulus 18% low and 21% (29 cases); index 1% high and 3% (34 cases); dielectric constant κ 3% low and 37% (76 cases); Tauc gap 13% low and 23% (31 cases, and 1 with no value). Over amorphous materials of all sorts, they were 1% high and 2% for 50 bond lengths, and 1% high and 13% for 53 coordination numbers. No formation energy or thermal conductivity was compared.", "properties": {"density": {"bar": "met", "least_change_taken_as_resolved": "12%"}, "Young's modulus": {"bar": "missed, with an error in a change of 21% (23% among films), against a bar of 11% and 64% for predicting no change", "least_change_taken_as_resolved": "26%"}, "refractive index": {"bar": "missed, with an error in a change of 4.1% among films, against a bar of 3.5% and 19% for predicting no change", "least_change_taken_as_resolved": "7%"}, "dielectric constant κ": {"bar": "missed, with an error in a change of 37% (45% among films), against a bar of 15% and 90% for predicting no change", "least_change_taken_as_resolved": "57%"}, "Tauc gap": {"bar": "missed, with an error in a change of 23%, against a bar of 9% and 39% for predicting no change", "least_change_taken_as_resolved": "26%"}, "mean bond length": {"bar": "missed, with an error in a change of 2.7% among films, against a bar of 2% and 22% for predicting no change", "least_change_taken_as_resolved": "4%"}, "mean coordination number": {"bar": "missed, with an error in a change of 13% (15% among films), against a bar of 10% and 69% for predicting no change", "least_change_taken_as_resolved": "17%"}}}, "density_g_per_cm3": {"mean": 9.072, "standard_error": 0.069, "cells": 6}, "youngs_modulus_gpa": {"mean": 143.083, "standard_error": 7.95, "cells": 6}, "refractive_index": {"mean": 2.079, "standard_error": 0.006, "cells": 4}, "static_dielectric_constant": {"mean": 18.167, "standard_error": 0.384, "cells": 4}, "tauc_gap_ev": {"mean": 5.421, "standard_error": 0.055, "cells": 4}, "mean_coordination": {"mean": 6.28, "standard_error": 0.045, "cells": 6}, "mean_bond_length_angstrom": {"mean": 2.088, "standard_error": 0.001, "cells": 6}, "formation_energy_ev_per_atom": {"mean": -3.569, "standard_error": 0.014, "cells": 6}, "reuss_lower_bound_on_youngs_modulus_gpa": 129.405, "neighbours": {"Ge": {"O": {"number": 4.438, "median_distance_angstrom": 1.784}}, "Hf": {"O": {"number": 6.44, "median_distance_angstrom": 2.106}}, "O": {"Ge": {"number": 0.178, "median_distance_angstrom": 1.784}, "Hf": {"number": 2.962, "median_distance_angstrom": 2.106}}}, "spectrum": {"note": "Near and below the gap it includes the defect states that so fast a quench leaves.", "photon_energy_ev": [4.4, 4.9, 5.4, 5.9, 6.4, 6.9, 7.4, 7.9, 8.4], "epsilon_2": [0.0, 0.0, 0.047, 0.305, 1.107, 2.428, 3.862, 4.935, 5.311]}, "notes_on_the_results": {"remarks": ["HSE06's highest filled and lowest empty levels at Γ, which may be a defect's, lie 5.51, 5.22, 5.07, 5.17 eV apart in the cells. It puts the six levels on each side of the gap 1.13 eV further apart, on average, than r²SCAN does.", "Tauc's line is fitted to the cells' mean r²SCAN spectrum of independent electrons, raised by that much, where α is 30,000 to 200,000 cm⁻¹. α first reaches 10,000 cm⁻¹ at 5.60 eV and 100,000 cm⁻¹ at 6.30 eV.", "The cells' own indices are 2.084, 2.063, 2.078, 2.090, and those cells' mean density is 9.156 g/cm³."]}, "run_times": ["melt and quench on the learned potential PET-MAD-S 1.6 (with VASP's single points, to correct its pressure), 6 runs (99 to 102 atoms): 4,153 to 6,294 s each on 4 vCPUs (AMD EPYC, Intel Xeon).", "r²SCAN+rVV10 relaxation in VASP, 6 runs (99 to 102 atoms): 505 to 1,261 s each on 16 vCPUs (AMD EPYC, Intel Xeon).", "r²SCAN response to a field in VASP, 4 runs (99 to 102 atoms): 2,092 to 2,580 s each on 16 vCPUs (AMD EPYC).", "r²SCAN+rVV10 force constants in VASP, 4 runs (99 to 102 atoms): 1,067 to 1,707 s each on 16 vCPUs (AMD EPYC, Intel Xeon).", "r²SCAN+rVV10 elastic constants in VASP, 6 runs (99 to 102 atoms): 1,737 to 2,545 s each on 16 vCPUs (AMD EPYC, Intel Xeon).", "HSE06 levels in VASP, 4 runs (99 to 102 atoms): 299 to 448 s each on 16 vCPUs (AMD EPYC, Intel Xeon).", "r²SCAN optical spectrum in VASP, 4 runs (99 to 102 atoms): 801 to 1,399 s each on 16 vCPUs (AMD EPYC, Intel Xeon)."]}